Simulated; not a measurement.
{"formula": "Ti5Si4", "space_group": "Pnma", "property": "thermal expansion", "method": {"name": "the quasi-harmonic approximation to first order (Grüneisen's relation), by finite displacements in r²SCAN", "program": "The DFT code for the forces and stresses, with our own scripts for the phonons and their sums", "known_error": "In our test of r²SCAN on 24 metals, mostly elements, the mean coefficient near 300 K was typically 10% from the measured one, and nine in ten were within 27%, while along an axis r²SCAN and PBEsol differed by up to 7 × 10⁻⁶/K in seven metals, and by 17 in a layered one."}, "notes": ["The phonons are frozen waves at one special wavevector, in a supercell of 72 atoms, with the crystal pulled and pushed by up to 0.8%.", "The modes and the stiffness are kept as at 0 K, so above 300 K a real crystal's coefficient usually rises further than these do.", "The full quasi-harmonic approximation, which lets the crystal soften as it swells and here, as a simplification, takes each frequency as a straight line in the strain, is no surer than the first order.", "In our test, a finer set of wavevectors typically moved the Grüneisen parameter of a group of modes by under 0.1, but by up to 0.4, and its mean frequency by up to 6%.", "The listed modes are at the volume of 0 K, and their Grüneisen parameters are for pressure from all sides. A single mode's is less sure than a group's, above all at a low frequency.", "In a metal the axes are much less sure than their mean.", "Left out are defects, melting and other changes of phase, and any anharmonicity beyond the modes' shift with strain.", "A mean coefficient is over the directions, and at one temperature unless a range is named. The bulk moduli are Reuss's bound. Those at 0 and 300 K are the static lattice's at those temperatures' volumes, so they have only the softening that comes from swelling. The modes are grouped by frequency, and their Grüneisen parameters are weighted by heat capacity. Those, the thermal pressures and any compliances are at the volume of 0 K with zero-point motion, and the mean coefficient is the thermal pressure over three times the modulus there.", "Wavevectors q are in the reciprocal axes of the conventional cell."], "structure": {"cell": {"a": 6.488, "b": 12.638, "c": 6.62}, "sites": [["Ti", "4c", 0.1643, 0.25, 0.0039], ["Ti", "8d", 0.0019, 0.0958, 0.6768], ["Ti", "8d", 0.1594, 0.6261, 0.8271], ["Si", "4c", 0.0397, 0.25, 0.3926], ["Si", "4c", 0.2997, 0.25, 0.6426], ["Si", "8d", 0.1743, 0.0381, 0.0339]], "relaxed_in": "r²SCAN", "starting_structure": "a calculated one from the Materials Cloud three-dimensional crystals database, as copied in the data set Massive Atomic Diversity"}, "values": {"mean_linear_expansion_at_300_K_1e-6_per_K": 8.1, "expansion_by_axis_at_300_K_1e-6_per_K": {"a": 7.5, "b": 8.5, "c": 8.3}, "thermal_pressure_by_axis_at_300_K_MPa_per_K": {"a": 3.5, "b": 3.6, "c": 3.6}, "compliances_at_0_K_per_TPa": {"S11": 3.7, "S22": 4.09, "S33": 4.13, "S12": -0.72, "S13": -0.77, "S23": -1.06}, "mean_linear_expansion_by_temperature_1e-6_per_K": {"100 K": 3.3, "200 K": 6.8, "300 K": 8.1, "400 K": 8.7, "500 K": 9.0, "700 K": 9.4, "1000 K": 9.6, "1300 K": 9.8}, "mean_linear_expansion_from_300_to_1000_K_1e-6_per_K": 9.2, "fully_quasi_harmonic_expansion_at_300_K_1e-6_per_K": 8.4, "electrons_part_of_expansion_1e-6_per_K": 0.1, "mean_gruneisen_parameter_at_300_K": 1.5, "mean_frequency_by_third_of_the_modes_cm-1": {"lowest": 177, "middle": 268, "highest": 390}, "gruneisen_parameter_by_third_of_the_modes": {"lowest": 1.5, "middle": 1.5, "highest": 1.4}, "part_of_mean_expansion_by_third_of_the_modes_1e-6_per_K": {"lowest": 2.9, "middle": 2.8, "highest": 2.3}, "thermal_pressure_at_300_K_MPa_per_K": 3.6, "zero_point_swelling_percent_of_volume": 0.56, "volume_at_300_K_Å3_per_atom": 15.23, "density_at_300_K_g_per_cm3": 4.26, "static_bulk_modulus_GPa": 149, "bulk_modulus_at_0_K_GPa": 146, "bulk_modulus_at_300_K_GPa": 144, "heat_capacity_at_constant_pressure_at_300_K_J_per_K_mol_atoms": 22.0, "specific_heat_at_300_K_J_per_g_K": 0.562, "electrons_part_of_heat_capacity_J_per_K_mol_atoms": 0.4, "calculated_wavevectors": [{"at": "q = (1/2, 0, 1/2)", "modes_as_cm-1_and_gruneisen_parameter": [[128, 1.3], [128, 1.3], [143, 1.1], [143, 1.1], [152, 1.4], [152, 1.4], [158, 1.2], [158, 1.2], [159, 1.2], [159, 1.2], [160, 1.9], [160, 1.9], [165, 1.1], [165, 1.1], [168, 1.5], [168, 1.5], [170, 1.63], [170, 1.63], [181, 1.53], [181, 1.53], [182, 1.64], [182, 1.64], [188, 1.57], [188, 1.57], [190, 1.83], [190, 1.83], [204, 1.62], [204, 1.62], [204, 1.55], [204, 1.55], [207, 1.62], [207, 1.62], [207, 1.76], [207, 1.76], [221, 1.44], [221, 1.44], [225, 1.6], [225, 1.6], [225, 1.64], [225, 1.64], [227, 1.14], [227, 1.14], [227, 1.13], [227, 1.13], [237, 1.55], [237, 1.55], [240, 1.68], [240, 1.68], [249, 1.58], [249, 1.58], [268, 1.42], [268, 1.42], [269, 1.49], [269, 1.49], [274, 1.63], [274, 1.63], [284, 1.57], [284, 1.57], [289, 1.72], [289, 1.72], [292, 1.6], [292, 1.6], [294, 1.75], [294, 1.75], [296, 1.62], [296, 1.62], [302, 1.54], [302, 1.54], [312, 1.65], [312, 1.65], [317, 1.53], [317, 1.53], [326, 1.23], [326, 1.23], [331, 1.36], [331, 1.36], [335, 1.4], [335, 1.4], [338, 1.35], [338, 1.35], [342, 1.6], [342, 1.6], [347, 1.7], [347, 1.7], [364, 1.47], [364, 1.47], [369, 1.48], [369, 1.48], [374, 1.29], [374, 1.29], [378, 1.33], [378, 1.33], [402, 1.53], [402, 1.53], [404, 1.53], [404, 1.53], [431, 1.5], [431, 1.5], [431, 1.54], [431, 1.54], [432, 1.51], [432, 1.51], [437, 1.54], [437, 1.54], [486, 1.42], [486, 1.42], [486, 1.43], [486, 1.43]]}]}, "measured": ["Measured on Ti5Si4 (tetragonal, P41212): density 4.25 g/cm³."], "ground_state": {"method": "r²SCAN", "program": "dft", "energy_above_hull_meV_per_atom": 0, "magnetic_order": "none"}, "notes_on_the_results": {"notes": ["The wavevectors were chosen by the learned potentials PET-OMAD and PET-MAD, which give 9.1 and 8.3 × 10⁻⁶/K for the mean coefficient at 300 K, on structures that the potentials relaxed and DFT didn't. In our tests on smaller cells such a set typically missed a denser one's mean coefficient by 1%, and one time in ten by 4%, and an axis by three times as much.", "No mode at these wavevectors has a negative Grüneisen parameter.", "In DFT the crystal has no imaginary mode at the wavevectors that were calculated for these numbers, near the volume that zero-point motion gives it. The electrons are smeared by 0.25 eV, which can hide an instability that comes from states near the Fermi level. The crystal is stable throughout the zone in the learned potentials PET-OMAD, PET-MAD and PET-OMat, on structures that the potentials relaxed and DFT didn't.", "A separate calculation of its harmonic spectrum, by frozen waves, found no imaginary mode at its own wavevectors."]}, "run_times": {"this_property": ["The learned potential PET-OMAD, relaxation, and quasi-harmonic phonons in supercells (36-atom unit cell): 5.6 min on 16 vCPUs (AMD EPYC).", "The learned potential PET-MAD, relaxation, and quasi-harmonic phonons in supercells (36-atom unit cell): 8.2 min on 16 vCPUs (AMD EPYC).", "The learned potential PET-OMat, relaxation, and quasi-harmonic phonons in supercells (36-atom unit cell): 5.7 min on 16 vCPUs (AMD EPYC).", "r²SCAN single point (36 atoms, 64 k-points): 25 s on 16 vCPUs (AMD EPYC).", "r²SCAN single point, 135 runs: from 20 s (36 atoms, 64 k-points, 567 eV cutoff) to 2.0 min (72 atoms, 36 k-points) on 16 vCPUs, summing to 2.7 h.", "Together these used 49 vCPU-hours."]}}